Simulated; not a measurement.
{"formula": "Pd2In", "space_group": "C2/m", "property": "relaxed structure and formation energy", "method": {"name": "r²SCAN", "program": "dft", "known_error": "On alloys and other crystals with few anions or none in our tests, it missed measured formation enthalpies by 0.05 eV per atom and volumes by 1.5% on average. Its competing phases and elements may have used any of our builds. Put on one zero, their energies agreed within 0.13 meV per atom in nine of ten, but about one magnetic run in fifty ended in another state."}, "notes": ["A learned potential took the relaxation's first steps, and DFT finished it. No distortion of lower symmetry was looked for, except any that an order of spins or orbitals brings, so the crystal may be unstable against one.", "The hull is built from a list of measured and predicted phases of these elements, in the same method. Most of those were relaxed by a learned potential and then loosely by DFT, which in a few left the potential's cell as it was.", "In our tests the cohesive energies of 22 transition metals missed by 0.4 eV per atom on average, and a compound carries its elements' errors in proportion.", "The states at the Fermi level are averaged over about 0.1 eV.", "A label such as Pd1 counts that element's sites, in the structure's order.", "The formation energy is relative to fcc Pd (ferromagnetic in r²SCAN, unlike the real metal; the moments lower that metal by about 10 meV per Pd atom) and tetragonal In."], "caution": "Some of these results are doubtful; see the notes after them.", "structure": {"cell": {"a": 8.681, "b": 4.125, "c": 5.672, "beta": 102.99}, "sites": [["Pd", "2a", 0, 0, 0], ["Pd", "2c", 0, 0, 0.5], ["Pd", "4i", 0.3278, 0, 0.1848], ["In", "4i", 0.3467, 0, 0.6982]], "relaxed_in": "r²SCAN", "before_relaxation": {"source": "a calculated one from the Alexandria database", "space_group": "C2/m", "cell": {"a": 8.78, "b": 4.151, "c": 5.747, "beta": 103.21}, "sites": [["Pd", "2a", 0, 0, 0], ["Pd", "2c", 0, 0, 0.5], ["Pd", "4i", 0.3278, 0, 0.1834], ["In", "4i", 0.3468, 0, 0.6976]]}}, "values": {"formation_energy_eV_per_atom": -0.562, "energy_above_hull_meV_per_atom": 0, "cohesive_energy_eV_per_atom": 4.09, "band_gap_eV": 0.0, "states_at_fermi_level_per_eV_per_atom": 0.26, "unenhanced_sommerfeld_coefficient_mJ_per_K2_per_mol_of_atoms": 0.62, "density_g_per_cm3": 11.0, "volume_Å3_per_atom": 16.49, "magnetic_order": "none", "dimensions_of_bonding": 3, "is_polar": false, "nearest_neighbours_Å": {"Pd–In": 2.73, "Pd–Pd": 2.8}, "neighbours": {"Pd1": "8 Pd (2 at 2.80, 2 at 2.84 and 4 at 2.88 Å) and 4 In at 2.82 Å [cuboctahedron]", "Pd2": "6 In (4 at 2.82 and 2 at 2.97 Å) and 6 Pd (2 at 2.84 and 4 at 2.91 Å) [cuboctahedron]", "Pd3": "5 In at 2.73 to 2.88 Å and 7 Pd at 2.80 to 3.03 Å [cuboctahedron]", "In": "10 Pd at 2.73 to 2.97 Å and 2 In at 3.23 Å [cuboctahedron]"}, "lowest_mixture_of_other_formulas": [{"formula": "Pd7In3", "space_group": "C2/m", "share_of_atoms": 0.556, "formation_energy_eV_per_atom": -0.539, "structure_is_by_analogy": true}, {"formula": "Pd5In3", "space_group": "Pbam", "share_of_atoms": 0.444, "formation_energy_eV_per_atom": -0.579, "structure_is_from": "the Materials Project"}], "energy_above_that_mixture_meV_per_atom": -5}, "measured": ["Measured on Pd2In (Pnma): formation enthalpy -181.2 kJ/mol (powder, 320 K, liquid-tin solution calorimetry)."], "notes_on_the_results": {"notes": ["Another structure of this formula, one from the Materials Project in space group Pnma, lies 5 meV per atom below the crystal, which counts as a tie, and has nearly the same volume.", "No lower state came from starting with parallel spins."]}, "run_times": {"relaxation_and_ground_state": ["The learned potential PET-MAD, first guess at the structure, which DFT may not use (6 atoms): 9 s on 4 vCPUs (AMD EPYC).", "r²SCAN single point, 5 runs (6 atoms): from 8 s (96 k-points, spin-polarised) to 23 s (972 k-points) on 4 vCPUs (AMD EPYC), summing to 73 s.", "r²SCAN relaxation, 2 runs (6 atoms): 10 s (450 k-points, 6 steps) and 16 s (972 k-points, 4 steps) on 16 vCPUs (AMD EPYC).", "r²SCAN single point with band energies (6 atoms, 480 k-points, bands at 593 k-points): 12 s on 16 vCPUs (AMD EPYC).", "Together these used 16 vCPU-minutes."]}}